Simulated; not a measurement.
{"formula": "KMg(NH)(NH2)", "space_group": "Pnma", "property": "band gap", "method": {"name": "HSE06, without phonons or spin–orbit coupling, but for the values that name the coupling", "program": "dft", "known_error": "In our tests on 150 semiconductors to which it gave 1 to 4 eV, HSE06 missed the measured gap by 0.3 eV on average, and was up to about 1 eV too narrow in ionic ones."}, "structure": {"cell": {"a": 9.435, "b": 3.649, "c": 9.783}, "sites": [["K", "4c", 0.2369, 0.25, 0.171], ["Mg", "4c", 0.4619, 0.25, 0.8959], ["N", "4c", 0.007, 0.25, 0.8108], ["N", "4c", 0.1245, 0.25, 0.4584], ["H", "4c", 0.2327, 0.25, 0.4597], ["H", "8d", 0.0431, 0.0328, 0.8659]], "relaxed_in": "r²SCAN", "starting_structure": "a calculated one from the Open Quantum Materials Database"}, "values": {"band_gap_eV": 3.11, "gap_type": "direct", "valence_top_at": "Γ", "conduction_bottom_at": "Γ", "least_direct_gap_eV": 3.11, "band_gap_with_spin_orbit_eV": 3.11}, "ground_state": {"method": "r²SCAN", "program": "dft", "energy_above_hull_meV_per_atom": 0, "band_gap_eV": 2.34, "magnetic_order": "none"}, "notes_on_the_results": {"notes": ["Spin–orbit coupling doesn't change the gap in r²SCAN on this structure, and so is taken not to change HSE06's.", "The remaining notes are on the crystal's structure and ground state.", "The crystal's relaxation began in space group P2_12_12_1 with 28 atoms in the primitive cell, and ended within 0.03 Å of the higher symmetry of space group Pnma."]}, "run_times": {"this_property": ["HSE06 single point (28 atoms, 32 k-points): 53 s on 16 vCPUs (Intel Xeon).", "r²SCAN+SOC single point with band energies (28 atoms, 32 k-points, with a search for the band edges over many further k-points): 21 s on 16 vCPUs (Intel Xeon).", "Together these used 20 vCPU-minutes.", "Of these, the runs added for a study of the band edges with spin–orbit coupling (methods run: r²SCAN+SOC) used 5.6 vCPU-minutes.", "A calculation may also rest on runs that weren't added for it."]}}